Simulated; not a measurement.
{"material": "amorphous Sb₂₃Ga₁₇Se₆₀", "nominal_atomic_percent": {"Ga": 17.0, "Sb": 23.0, "Se": 60.0}, "how_its_cells_were_made": "A learned potential (a NEP) cooled 6 melts of about 100 atoms (starting temperature 1200 K) at 0.7 K/ps, under 0.3 GPa, and another, PET-MAD, annealed them. VASP, in r²SCAN+rVV10 without spin, then relaxed each glass's atoms and volume at 0 K. The melts were cooled under a load, which was chosen to bring six trial glasses near their measured densities. So fast a quench leaves more disorder than a real glass has, and the composition may really crystallise or unmix.", "cell": "Number 3 of 6. One cell's values scatter about the glass's.", "atoms_in_the_cell": {"Ga": 17, "Sb": 23, "Se": 60}, "structure": {"method": "A learned potential's quench, last relaxed in r²SCAN+rVV10 by our DFT code.", "cubic_cell_side_angstrom": 14.166, "positions_angstrom": {"Ga": [[5.65, 9.41, 1.38], [11.43, 11.57, 7.25], [4.03, 3.39, 6.39], [1.23, 3.32, 0.49], [3.9, 13.71, 6.0], [3.61, 2.23, 3.44], [8.94, 10.31, 8.53], [6.03, 11.97, 9.13], [0.12, 12.56, 5.2], [7.06, 1.31, 5.07], [5.45, 13.41, 2.21], [11.06, 13.98, 3.77], [10.59, 9.69, 11.62], [6.78, 8.88, 11.69], [13.5, 14.16, 1.63], [0.57, 1.72, 11.54], [12.25, 8.22, 8.43]], "Sb": [[8.59, 3.64, 10.2], [4.08, 5.84, 8.7], [4.96, 0.81, 10.41], [10.14, 4.65, 7.34], [7.5, 8.12, 4.72], [4.0, 9.22, 6.02], [1.47, 10.3, 2.64], [14.05, 11.82, 12.63], [11.49, 10.7, 0.63], [1.51, 9.2, 10.12], [9.79, 0.45, 6.94], [14.06, 3.98, 8.55], [0.18, 6.58, 1.78], [11.8, 4.35, 3.95], [13.7, 7.68, 4.99], [7.04, 5.4, 13.38], [9.37, 7.63, 0.85], [10.79, 3.43, 13.48], [12.93, 0.67, 9.0], [6.26, 12.32, 12.9], [2.95, 6.23, 12.6], [7.52, 1.66, 14.14], [4.79, 5.79, 2.58]], "Se": [[13.39, 10.77, 3.89], [2.61, 1.56, 5.62], [11.41, 8.24, 13.38], [7.54, 9.41, 13.96], [9.63, 1.27, 12.59], [8.81, 8.66, 10.32], [13.98, 5.04, 5.15], [12.75, 2.34, 6.97], [13.64, 12.38, 7.52], [10.3, 6.1, 5.23], [5.66, 3.25, 4.46], [5.95, 13.34, 4.68], [3.77, 8.99, 8.64], [7.38, 1.17, 7.43], [12.54, 9.74, 10.25], [2.25, 4.05, 2.59], [6.16, 10.03, 3.61], [0.06, 8.96, 0.89], [2.46, 12.02, 5.15], [11.85, 5.88, 8.96], [12.81, 3.08, 10.76], [2.52, 8.78, 12.45], [5.44, 7.05, 5.91], [2.06, 8.06, 4.29], [4.24, 13.91, 12.64], [1.72, 11.77, 10.82], [3.92, 7.77, 1.11], [13.45, 0.43, 4.13], [9.71, 5.3, 11.83], [1.05, 12.71, 0.74], [1.89, 5.81, 10.22], [0.4, 5.47, 13.61], [1.28, 1.36, 9.2], [0.19, 8.41, 7.34], [13.32, 2.31, 1.08], [5.15, 4.17, 0.58], [7.73, 13.69, 1.51], [5.72, 6.78, 11.48], [7.46, 6.4, 2.81], [6.98, 10.8, 7.32], [5.24, 10.63, 11.08], [9.92, 9.57, 2.45], [13.12, 14.16, 12.13], [11.14, 13.52, 1.45], [4.96, 3.29, 8.52], [7.25, 13.68, 10.41], [3.7, 0.72, 1.7], [4.01, 13.16, 8.46], [10.1, 11.68, 12.8], [2.63, 5.32, 6.58], [10.6, 9.29, 6.96], [8.0, 5.54, 8.45], [6.44, 3.47, 11.66], [10.08, 12.4, 9.06], [4.55, 11.49, 0.82], [11.77, 5.88, 1.82], [2.41, 2.54, 12.74], [10.03, 12.45, 5.36], [8.93, 3.56, 1.18], [9.48, 1.69, 4.49]]}}, "density": {"method": "The volume that VASP's r²SCAN+rVV10 gave after the learned potential's quench.", "known_error": "It was about 4% under the measured density in 32 chalcogenide glasses and films.", "g_per_cm3": 5.1}, "thermal_conductivity": {"method": "Calculated by the harmonic theory of Allen and Feldman, in r²SCAN+rVV10 without spin, by our plane-wave PAW DFT code. That relaxed the cell's atoms again at its volume, to 0.003 eV/Å, and found its force constants by perturbation theory, at 420 eV and Γ. They were interpolated to 4×4×4 wavevectors, with the long-ranged forces of the Born charges. A mode's diffusivity sums its couplings to the others by the heat flux, and we gave that sum's delta function a Gaussian's standard deviation of 0.38 meV, which is four spacings of the lower half of the modes. The modes have Bose–Einstein statistics, and the structure is frozen at every temperature. Anharmonicity, the long free paths of sound waves, any electrons' heat and a film's interfaces are left out.", "known_error": "It usually reads low, and it failed its check on changes. For about 35 chalcogenide glasses and films at room temperature, it gave a median of about 0.75 of the measured value, and 0.6 to 1.15 for eight in ten. Most bulk selenides read about 0.7, as did Ge₂Sb₂Te₅, the best-measured film, while one laboratory's films and two Te-rich glasses mostly read high. It followed the changes among bulk Ge–Ga–Se glasses, but among like tellurides it did worse than assuming none. Other temperatures are unchecked, and many such glasses soften or crystallise below 600 K.", "at_300_k_w_per_m_k": 0.194, "along_x_y_and_z_at_300_k_w_per_m_k": [0.172, 0.18, 0.23], "by_temperature_w_per_m_k": {"100 K": 0.17, "150 K": 0.184, "200 K": 0.189, "250 K": 0.192, "300 K": 0.194, "400 K": 0.196, "500 K": 0.196, "600 K": 0.197}}, "dielectric_response": {"method": "Perturbation theory in r²SCAN+rVV10 by our DFT code, on one shifted k-point, with the ions' part from the harmonic modes at Γ. One soft mode can dominate that part in a cell.", "known_error": "These weren't checked against measurements, and defect levels in a quenched cell's gap can inflate them. In 99 chalcogenide cells the electronic constant was a median 6% above that of a method in VASP, and the static one 9%.", "electronic_dielectric_constant": 9.35, "static_dielectric_constant": 20.6, "mean_born_charges_e": {"Ga": 2.63, "Sb": 3.27, "Se": -2.0}}, "run_times": ["r²SCAN+rVV10 relaxation, perturbation theory with a field and Allen–Feldman sums in our DFT code (100 atoms): 3,571 s on 16 vCPUs (AMD EPYC)."]}